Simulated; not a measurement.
{"formula": "C13H16N4O7", "space_group": "P-1", "property": "electric field gradients and quadrupole couplings", "method": {"name": "r²SCAN+rVV10", "program": "dft", "known_error": "In our tests on 74 crystals, 83 quadrupole couplings of various elements lay typically 10% from the measured ones, and within 25% four times in five, though small ones can be far off."}, "notes": ["The gradients are for atoms at rest. Vzz is the tensor's principal value of largest size. A coupling is the size of eQVzz/h, for the isotope's tabulated quadrupole moment Q (Stone, IAEA, INDC(NDS)-0833, 2021). A site's number counts its element's sites in the structure's order.", "Our tests had no ²H, and no ¹⁴N in a molecule. Where water or a CH₃, NH₃ or NH₄ group turns, a measured coupling is an average, and can be far smaller.", "The remaining notes are on the crystal's structure and ground state.", "In a crystal of molecules, the gap in r²SCAN+rVV10 was typically 35 to 45% narrower than by G₀W₀ in our tests."], "caution": "Some of these results are doubtful; see the notes after them.", "structure": {"cell": {"a": 6.59, "b": 7.768, "c": 14.313, "alpha": 83.39, "beta": 88.45, "gamma": 76.98}, "sites": [["C", "2i", 0.0408, 0.1564, 0.2449], ["C", "2i", 0.1371, 0.1449, 0.4045], ["C", "2i", 0.1425, 0.2348, 0.4839], ["C", "2i", 0.149, 0.365, 0.6598], ["C", "2i", 0.2036, 0.6719, 0.0222], ["C", "2i", 0.2109, 0.7673, 0.0978], ["C", "2i", 0.2266, 0.1316, 0.564], ["C", "2i", 0.2634, 0.3814, 0.9557], ["C", "2i", 0.2667, 0.4874, 0.0366], ["C", "2i", 0.282, 0.6755, 0.1838], ["C", "2i", 0.2961, 0.8794, 0.4813], ["C", "2i", 0.3463, 0.4902, 0.1907], ["C", "2i", 0.4366, 0.3871, 0.2817], ["H", "2i", -0.0179, 0.3916, 0.6458], ["H", "2i", 0.0379, 0.953, 0.7403], ["H", "2i", 0.0467, 0.7395, 0.8051], ["H", "2i", 0.0816, 0.3758, 0.4809], ["H", "2i", 0.1544, 0.7374, 0.9531], ["H", "2i", 0.1654, 0.9114, 0.089], ["H", "2i", 0.1993, 0.1084, 0.2204], ["H", "2i", 0.177, 0.3789, 0.7327], ["H", "2i", 0.2236, 0.4537, 0.6133], ["H", "2i", 0.2932, 0.7446, 0.2444], ["H", "2i", 0.3306, 0.1365, 0.9245], ["H", "2i", 0.3749, 0.8768, 0.6245], ["H", "2i", 0.3739, 0.6469, 0.4247], ["H", "2i", 0.4052, 0.9199, 0.8093], ["H", "2i", 0.4514, 0.6396, 0.5441], ["H", "2i", 0.4966, 0.8778, 0.9073], ["O", "2i", 0.0471, 0.2429, 0.3287], ["O", "2i", 0.2175, 0.4508, 0.8762], ["O", "2i", 0.2429, 0.1823, 0.6476], ["O", "2i", 0.3163, 0.2077, 0.9802], ["O", "2i", 0.3936, 0.9668, 0.8701], ["O", "2i", 0.418, 0.4697, 0.3531], ["O", "2i", 0.4741, 0.7748, 0.7182], ["N", "2i", 0.211, 0.9719, 0.4022], ["N", "2i", 0.3054, 0.9553, 0.5618], ["N", "2i", 0.3381, 0.3979, 0.1186], ["N", "2i", 0.3739, 0.7065, 0.4844]], "relaxed_in": "r²SCAN+rVV10", "starting_structure": "a measured one from the Crystallography Open Database"}, "values": {"sites": {"C1": {"Vzz_1e21_V_per_m2": 5.46, "asymmetry": 0.09}, "C2": {"Vzz_1e21_V_per_m2": -3.02, "asymmetry": 0.76}, "C3": {"Vzz_1e21_V_per_m2": 0.36, "asymmetry": 0.35}, "C4": {"Vzz_1e21_V_per_m2": 5.56, "asymmetry": 0.16}, "C5": {"Vzz_1e21_V_per_m2": 3.53, "asymmetry": 0.07}, "C6": {"Vzz_1e21_V_per_m2": 3.63, "asymmetry": 0.07}, "C7": {"Vzz_1e21_V_per_m2": -2.73, "asymmetry": 0.35}, "C8": {"Vzz_1e21_V_per_m2": 3.49, "asymmetry": 0.89}, "C9": {"Vzz_1e21_V_per_m2": 2.16, "asymmetry": 0.62}, "C10": {"Vzz_1e21_V_per_m2": 3.59, "asymmetry": 0.07}, "C11": {"Vzz_1e21_V_per_m2": 2.33, "asymmetry": 0.8}, "C12": {"Vzz_1e21_V_per_m2": 2.52, "asymmetry": 0.51}, "C13": {"Vzz_1e21_V_per_m2": 3.7, "asymmetry": 0.32}, "H1": {"Vzz_1e21_V_per_m2": 2.66, "asymmetry": 0.09, "isotope": "2H", "quadrupole_coupling_size_MHz": 0.184, "highest_NQR_line_MHz": 0.142}, "H2": {"Vzz_1e21_V_per_m2": 2.74, "asymmetry": 0.11, "isotope": "2H", "quadrupole_coupling_size_MHz": 0.189, "highest_NQR_line_MHz": 0.147}, "H3": {"Vzz_1e21_V_per_m2": 2.7, "asymmetry": 0.11, "isotope": "2H", "quadrupole_coupling_size_MHz": 0.187, "highest_NQR_line_MHz": 0.145}, "H4": {"Vzz_1e21_V_per_m2": 3.09, "asymmetry": 0.11, "isotope": "2H", "quadrupole_coupling_size_MHz": 0.213, "highest_NQR_line_MHz": 0.166}, "H5": {"Vzz_1e21_V_per_m2": 2.89, "asymmetry": 0.04, "isotope": "2H", "quadrupole_coupling_size_MHz": 0.2, "highest_NQR_line_MHz": 0.152}, "H6": {"Vzz_1e21_V_per_m2": 2.85, "asymmetry": 0.05, "isotope": "2H", "quadrupole_coupling_size_MHz": 0.197, "highest_NQR_line_MHz": 0.15}, "H7": {"Vzz_1e21_V_per_m2": 2.7, "asymmetry": 0.11, "isotope": "2H", "quadrupole_coupling_size_MHz": 0.187, "highest_NQR_line_MHz": 0.145}, "H8": {"Vzz_1e21_V_per_m2": 2.62, "asymmetry": 0.1, "isotope": "2H", "quadrupole_coupling_size_MHz": 0.181, "highest_NQR_line_MHz": 0.14}, "H9": {"Vzz_1e21_V_per_m2": 2.73, "asymmetry": 0.09, "isotope": "2H", "quadrupole_coupling_size_MHz": 0.189, "highest_NQR_line_MHz": 0.146}, "H10": {"Vzz_1e21_V_per_m2": 2.82, "asymmetry": 0.04, "isotope": "2H", "quadrupole_coupling_size_MHz": 0.195, "highest_NQR_line_MHz": 0.148}, "H11": {"Vzz_1e21_V_per_m2": 2.34, "asymmetry": 0.14, "isotope": "2H", "quadrupole_coupling_size_MHz": 0.162, "highest_NQR_line_MHz": 0.127}, "H12": {"Vzz_1e21_V_per_m2": 1.51, "asymmetry": 0.34, "isotope": "2H", "quadrupole_coupling_size_MHz": 0.104, "highest_NQR_line_MHz": 0.087}, "H13": {"Vzz_1e21_V_per_m2": 3.08, "asymmetry": 0.18, "isotope": "2H", "quadrupole_coupling_size_MHz": 0.213, "highest_NQR_line_MHz": 0.169}, "H14": {"Vzz_1e21_V_per_m2": 3.6, "asymmetry": 0.12, "isotope": "2H", "quadrupole_coupling_size_MHz": 0.249, "highest_NQR_line_MHz": 0.194}, "H15": {"Vzz_1e21_V_per_m2": 2.62, "asymmetry": 0.25, "isotope": "2H", "quadrupole_coupling_size_MHz": 0.181, "highest_NQR_line_MHz": 0.147}, "H16": {"Vzz_1e21_V_per_m2": 3.84, "asymmetry": 0.11, "isotope": "2H", "quadrupole_coupling_size_MHz": 0.265, "highest_NQR_line_MHz": 0.206}, "O1": {"Vzz_1e21_V_per_m2": 16.2, "asymmetry": 0.41, "isotope": "17O", "quadrupole_coupling_size_MHz": 10.0, "highest_NQR_line_MHz": 2.91}, "O2": {"Vzz_1e21_V_per_m2": -14.8, "asymmetry": 0.04, "isotope": "17O", "quadrupole_coupling_size_MHz": 9.14, "highest_NQR_line_MHz": 2.74}, "O3": {"Vzz_1e21_V_per_m2": 16.4, "asymmetry": 0.54, "isotope": "17O", "quadrupole_coupling_size_MHz": 10.1, "highest_NQR_line_MHz": 2.89}, "O4": {"Vzz_1e21_V_per_m2": 12.6, "asymmetry": 0.21, "isotope": "17O", "quadrupole_coupling_size_MHz": 7.82, "highest_NQR_line_MHz": 2.33}, "O5": {"Vzz_1e21_V_per_m2": -14.2, "asymmetry": 0.68, "isotope": "17O", "quadrupole_coupling_size_MHz": 8.8, "highest_NQR_line_MHz": 2.45}, "O6": {"Vzz_1e21_V_per_m2": -12.5, "asymmetry": 0.59, "isotope": "17O", "quadrupole_coupling_size_MHz": 7.77, "highest_NQR_line_MHz": 2.2}, "O7": {"Vzz_1e21_V_per_m2": -11.5, "asymmetry": 0.75, "isotope": "17O", "quadrupole_coupling_size_MHz": 7.14, "highest_NQR_line_MHz": 1.97}, "N1": {"Vzz_1e21_V_per_m2": -6.87, "asymmetry": 0.66, "Vzz_axis": "at 56° to its shortest bond (to C)", "isotope": "14N", "quadrupole_coupling_size_MHz": 3.4, "highest_NQR_line_MHz": 3.11}, "N2": {"Vzz_1e21_V_per_m2": -5.16, "asymmetry": 0.86, "Vzz_axis": "at 89° to the line to its nearest atom, an H", "isotope": "14N", "quadrupole_coupling_size_MHz": 2.55, "highest_NQR_line_MHz": 2.46}, "N3": {"Vzz_1e21_V_per_m2": -10.2, "asymmetry": 0.34, "Vzz_axis": "at 59° to its shortest bond (to C)", "isotope": "14N", "quadrupole_coupling_size_MHz": 5.04, "highest_NQR_line_MHz": 4.22}, "N4": {"Vzz_1e21_V_per_m2": -6.31, "asymmetry": 0.53, "Vzz_axis": "at 87° to the line to its nearest atom, an H", "isotope": "14N", "quadrupole_coupling_size_MHz": 3.12, "highest_NQR_line_MHz": 2.76}}}, "ground_state": {"method": "r²SCAN+rVV10", "program": "dft", "energy_above_hull_meV_per_atom": 194, "magnetic_order": "none"}, "notes_on_the_results": {"notes": ["By Löwdin's projections, N1's p orbital along the axis of Vzz holds 1.58 electrons, and the two across it 1.22 each on average; N3's p orbital along the axis of Vzz holds 1.61 electrons, and the two across it 1.13 each on average; N4's p orbital along the axis of Vzz holds 1.63 electrons, and the two across it 1.30 each on average. These counts move charge from anions to cations, so they compare only between sites with like neighbours, and to about 0.03 electron. In our tests such counts followed large changes of a gradient, but not always those of about 10%.", "Where the asymmetry is near 1, Vzz's sign and axis say little.", "The remaining notes are on the crystal's structure and ground state.", "Its volume ends 5% smaller than in the measured structure from which it began. The calculation leaves out thermal and zero-point expansion."]}, "run_times": {"this_property": ["r²SCAN+rVV10 single point with electric field gradients (80 atoms, 60 k-points): 54 s on 16 vCPUs (Intel Xeon).", "r²SCAN+rVV10 single point (80 atoms, 60 k-points): 98 s on 16 vCPUs (Intel Xeon).", "Together these used 41 vCPU-minutes."]}}